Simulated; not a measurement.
{"material": "amorphous P₀.₇Y₀.₃O₂.₂ on GaN", "family": "amorphous insulators on GaN and silicon carbide", "design": {"channel": "GaN", "host": "P", "guest": "Y", "share": 0.3, "nitrogen": 0}, "what": "one periodic stack of amorphous P₀.₇Y₀.₃O₂.₂ and GaN(0001), with two interfaces", "formula": "Ga120Y11H18N120O88P25", "method": "Quenched from the melt with the learned potential PET-MAD, and partly relaxed in r²SCAN with the channel's inner planes held. The barriers use this stack's line-up, HSE06 edges for the channel, and dielectric-dependent PBE0 edges for the vibrating glass. The channel is two mirrored halves, whose backs are capped with hydrogen and face each other across a gap.", "check_against_measurements": {"summary": "Barriers for holes were compared with 18 photoemission values from three groups, mostly of simple oxides on GaN. A change of insulator within one group's values was 0.63 eV off, against 1.03 eV for predicting no change, but among the metal oxides alone it was hardly better than predicting no change. Barriers for electrons failed the same check (1.6 eV off, no better than no change), and oxynitrides, the interface's own dipole and the other properties are unchecked.", "properties": {"barrier for holes": {"bar": "missed, with an error in a change of 0.63 eV, where 0.5 was allowed and predicting no change gives 1.03", "least_change_taken_as_resolved": "0.65 eV"}}, "failed": {"barrier for electrons": "an error in a change of 1.63 eV, against a bar of 0.50 and 1.60 for predicting no change"}}, "known_limit": "Against 12 measured cases on GaN and SiC, ten of this method's conduction edges were within about 0.8 eV, as often high as low. MgO's was about 3 eV too low, and that of an oxide of Al and Ti 1.5 eV too high. So a change in the barrier for electrons between insulators was no better than predicting none.", "caveats": ["By our own rule, a cell is partly crystallised if its cations' strongest Bragg peak is over half a perfect crystal's. Glassy ones have 0.15 to 0.4 of it, and some lie between.", "The hybrid's gaps of these glasses can miss those of real films by about 2 eV either way. Silica's is 9.9 eV against a measured 8.9 (Afanas'ev and Stesmans, 2000), and MgO's barriers on GaN are 2.3 eV for holes and 0.1 for electrons, against a measured 1.2 and 2.8 (Supardan and colleagues, 2019)."], "quench_ps": 13.8, "partly_crystallised": false, "strongest_bragg_peak_of_the_cations": 0.287, "barriers_ev": {"electrons": 4.38, "holes": 1.575}, "r2scan_gap_at_one_k_point_ev": 1.752, "largest_force_left_ev_angstrom": 0.05, "structure_from_learned_potential": {"lattice_angstrom": [[9.567, 5.524, 0.0], [-9.567, 5.524, 0.0], [0.0, 0.0, 48.43]], "sites_fractional": [["Ga", 0.9896, 0.4976, 0.5791], ["Ga", 0.1649, 0.829, 0.5807], ["Ga", 0.9966, 0.9955, 0.5783], ["Ga", 0.1604, 0.3343, 0.5755], ["Ga", 0.3325, 0.6682, 0.578], ["Ga", 0.3257, 0.1726, 0.5819], ["Ga", 0.4908, 0.4971, 0.5805], ["Ga", 0.6684, 0.8343, 0.5795], ["Ga", 0.4962, 0.0032, 0.5785], ["Ga", 0.6622, 0.3333, 0.577], ["Ga", 0.8282, 0.6612, 0.5782], ["Ga", 0.8287, 0.1667, 0.5761], ["N", 0.1618, 0.6628, 0.5665], ["N", 0.3264, 0.0026, 0.5678], ["N", 0.1596, 0.1632, 0.5655], ["N", 0.3308, 0.5032, 0.5647], ["N", 0.5029, 0.8382, 0.5666], ["N", 0.4927, 0.332, 0.5666], ["N", 0.6601, 0.6639, 0.5671], ["N", 0.8322, 0.9999, 0.5657], ["N", 0.6612, 0.1659, 0.5649], ["N", 0.8282, 0.4984, 0.5637], ["N", 0.9987, 0.8286, 0.5665], ["N", 0.9933, 0.3346, 0.5651], ["Ga", 0.1656, 0.666, 0.5259], ["Ga", 0.3317, 0.0008, 0.5265], ["Ga", 0.1663, 0.1655, 0.5255], ["Ga", 0.3341, 0.5012, 0.5251], ["Ga", 0.5011, 0.8344, 0.5258], ["Ga", 0.4983, 0.3331, 0.5261], ["Ga", 0.6653, 0.6656, 0.5262], ["Ga", 0.8334, 0.9996, 0.5253], ["Ga", 0.6656, 0.1667, 0.5249], ["Ga", 0.8331, 0.5, 0.5247], ["Ga", 0.0003, 0.8322, 0.5259], ["Ga", 0.9992, 0.3343, 0.525], ["N", 0.0, 0.5, 0.5125], ["N", 0.1667, 0.8333, 0.5125], ["N", 0.0, 0.0, 0.5125], ["N", 0.1667, 0.3333, 0.5125], ["N", 0.3333, 0.6667, 0.5125], ["N", 0.3333, 0.1667, 0.5125], ["N", 0.5, 0.5, 0.5125], ["N", 0.6667, 0.8333, 0.5125], ["N", 0.5, 0.0, 0.5125], ["N", 0.6667, 0.3333, 0.5125], ["N", 0.8333, 0.6667, 0.5125], ["N", 0.8333, 0.1667, 0.5125], ["Ga", 0.0, 0.5, 0.4721], ["Ga", 0.1667, 0.8333, 0.4721], ["Ga", 0.0, 0.0, 0.4721], ["Ga", 0.1667, 0.3333, 0.4721], ["Ga", 0.3333, 0.6667, 0.4721], ["Ga", 0.3333, 0.1667, 0.4721], ["Ga", 0.5, 0.5, 0.4721], ["Ga", 0.6667, 0.8333, 0.4721], ["Ga", 0.5, 0.0, 0.4721], ["Ga", 0.6667, 0.3333, 0.4721], ["Ga", 0.8333, 0.6667, 0.4721], ["Ga", 0.8333, 0.1667, 0.4721], ["N", 0.1667, 0.6667, 0.4589], ["N", 0.3333, 1.0, 0.4589], ["N", 0.1667, 0.1667, 0.4589], ["N", 0.3333, 0.5, 0.4589], ["N", 0.5, 0.8333, 0.4589], ["N", 0.5, 0.3333, 0.4589], ["N", 0.6667, 0.6667, 0.4589], ["N", 0.8333, 1.0, 0.4589], ["N", 0.6667, 0.1667, 0.4589], ["N", 0.8333, 0.5, 0.4589], ["N", 0.0, 0.8333, 0.4589], ["N", 1.0, 0.3333, 0.4589], ["Ga", 0.1667, 0.6667, 0.4185], ["Ga", 0.3333, 1.0, 0.4185], ["Ga", 0.1667, 0.1667, 0.4185], ["Ga", 0.3333, 0.5, 0.4185], ["Ga", 0.5, 0.8333, 0.4185], ["Ga", 0.5, 0.3333, 0.4185], ["Ga", 0.6667, 0.6667, 0.4185], ["Ga", 0.8333, 1.0, 0.4185], ["Ga", 0.6667, 0.1667, 0.4185], ["Ga", 0.8333, 0.5, 0.4185], ["Ga", 0.0, 0.8333, 0.4185], ["Ga", 1.0, 0.3333, 0.4185], ["N", 0.0, 0.5, 0.4052], ["N", 0.1667, 0.8333, 0.4052], ["N", 0.0, 0.0, 0.4052], ["N", 0.1667, 0.3333, 0.4052], ["N", 0.3333, 0.6667, 0.4052], ["N", 0.3333, 0.1667, 0.4052], ["N", 0.5, 0.5, 0.4052], ["N", 0.6667, 0.8333, 0.4052], ["N", 0.5, 0.0, 0.4052], ["N", 0.6667, 0.3333, 0.4052], ["N", 0.8333, 0.6667, 0.4052], ["N", 0.8333, 0.1667, 0.4052], ["Ga", 0.0, 0.5, 0.3648], ["Ga", 0.1667, 0.8333, 0.3648], ["Ga", 0.0, 0.0, 0.3648], ["Ga", 0.1667, 0.3333, 0.3648], ["Ga", 0.3333, 0.6667, 0.3648], ["Ga", 0.3333, 0.1667, 0.3648], ["Ga", 0.5, 0.5, 0.3648], ["Ga", 0.6667, 0.8333, 0.3648], ["Ga", 0.5, 0.0, 0.3648], ["Ga", 0.6667, 0.3333, 0.3648], ["Ga", 0.8333, 0.6667, 0.3648], ["Ga", 0.8333, 0.1667, 0.3648], ["N", 0.1667, 0.6667, 0.3516], ["N", 0.3333, 1.0, 0.3516], ["N", 0.1667, 0.1667, 0.3516], ["N", 0.3333, 0.5, 0.3516], ["N", 0.5, 0.8333, 0.3516], ["N", 0.5, 0.3333, 0.3516], ["N", 0.6667, 0.6667, 0.3516], ["N", 0.8333, 1.0, 0.3516], ["N", 0.6667, 0.1667, 0.3516], ["N", 0.8333, 0.5, 0.3516], ["N", 0.0, 0.8333, 0.3516], ["N", 1.0, 0.3333, 0.3516], ["H", 0.3333, 1.0, 0.3306], ["H", 0.1667, 0.1667, 0.3306], ["H", 0.3333, 0.5, 0.3306], ["H", 0.5, 0.8333, 0.3306], ["H", 0.6667, 0.6667, 0.3306], ["H", 0.6667, 0.1667, 0.3306], ["H", 0.8333, 0.5, 0.3306], ["H", 0.0, 0.8333, 0.3306], ["H", 1.0, 0.3333, 0.3306], ["Ga", 0.0014, 0.4951, 0.0011], ["Ga", 0.1723, 0.8341, 0.0019], ["Ga", 0.9968, 0.9982, 0.998], ["Ga", 0.1656, 0.3324, 0.001], ["Ga", 0.3338, 0.6661, 0.0007], ["Ga", 0.3331, 0.1607, 0.9997], ["Ga", 0.4986, 0.5009, 0.0007], ["Ga", 0.6634, 0.8294, 0.0003], ["Ga", 0.5024, 0.001, 0.0024], ["Ga", 0.6701, 0.3364, 0.9972], ["Ga", 0.8285, 0.6611, 0.999], ["Ga", 0.8352, 0.1686, 0.0013], ["N", 0.1659, 0.6638, 0.0133], ["N", 0.3346, 0.9998, 0.0154], ["N", 0.1661, 0.1629, 0.0118], ["N", 0.3306, 0.4976, 0.0142], ["N", 0.4997, 0.8335, 0.0142], ["N", 0.4996, 0.3317, 0.0114], ["N", 0.6671, 0.6654, 0.0141], ["N", 0.8309, 0.9978, 0.0125], ["N", 0.6686, 0.171, 0.0129], ["N", 0.836, 0.4992, 0.0127], ["N", 0.9995, 0.8312, 0.011], ["N", 0.0009, 0.3319, 0.0154], ["Ga", 0.1668, 0.6659, 0.0538], ["Ga", 0.3337, 0.0004, 0.0546], ["Ga", 0.1666, 0.1659, 0.053], ["Ga", 0.3329, 0.4996, 0.0539], ["Ga", 0.5001, 0.8332, 0.054], ["Ga", 0.5004, 0.333, 0.0527], ["Ga", 0.6669, 0.6666, 0.0538], ["Ga", 0.833, 0.9996, 0.0532], ["Ga", 0.6674, 0.1683, 0.0534], ["Ga", 0.8334, 0.4996, 0.0532], ["Ga", 0.9994, 0.833, 0.0528], ["Ga", 0.0004, 0.3334, 0.0545], ["N", 0.0, 0.5, 0.0668], ["N", 0.1667, 0.8333, 0.0668], ["N", 0.0, 0.0, 0.0668], ["N", 0.1667, 0.3333, 0.0668], ["N", 0.3333, 0.6667, 0.0668], ["N", 0.3333, 0.1667, 0.0668], ["N", 0.5, 0.5, 0.0668], ["N", 0.6667, 0.8333, 0.0668], ["N", 0.5, 0.0, 0.0668], ["N", 0.6667, 0.3333, 0.0668], ["N", 0.8333, 0.6667, 0.0668], ["N", 0.8333, 0.1667, 0.0668], ["Ga", 0.0, 0.5, 0.1073], ["Ga", 0.1667, 0.8333, 0.1073], ["Ga", 0.0, 0.0, 0.1073], ["Ga", 0.1667, 0.3333, 0.1073], ["Ga", 0.3333, 0.6667, 0.1073], ["Ga", 0.3333, 0.1667, 0.1073], ["Ga", 0.5, 0.5, 0.1073], ["Ga", 0.6667, 0.8333, 0.1073], ["Ga", 0.5, 0.0, 0.1073], ["Ga", 0.6667, 0.3333, 0.1073], ["Ga", 0.8333, 0.6667, 0.1073], ["Ga", 0.8333, 0.1667, 0.1073], ["N", 0.1667, 0.6667, 0.1205], ["N", 0.3333, 1.0, 0.1205], ["N", 0.1667, 0.1667, 0.1205], ["N", 0.3333, 0.5, 0.1205], ["N", 0.5, 0.8333, 0.1205], ["N", 0.5, 0.3333, 0.1205], ["N", 0.6667, 0.6667, 0.1205], ["N", 0.8333, 1.0, 0.1205], ["N", 0.6667, 0.1667, 0.1205], ["N", 0.8333, 0.5, 0.1205], ["N", 0.0, 0.8333, 0.1205], ["N", 1.0, 0.3333, 0.1205], ["Ga", 0.1667, 0.6667, 0.1609], ["Ga", 0.3333, 1.0, 0.1609], ["Ga", 0.1667, 0.1667, 0.1609], ["Ga", 0.3333, 0.5, 0.1609], ["Ga", 0.5, 0.8333, 0.1609], ["Ga", 0.5, 0.3333, 0.1609], ["Ga", 0.6667, 0.6667, 0.1609], ["Ga", 0.8333, 1.0, 0.1609], ["Ga", 0.6667, 0.1667, 0.1609], ["Ga", 0.8333, 0.5, 0.1609], ["Ga", 0.0, 0.8333, 0.1609], ["Ga", 1.0, 0.3333, 0.1609], ["N", 0.0, 0.5, 0.1741], ["N", 0.1667, 0.8333, 0.1741], ["N", 0.0, 0.0, 0.1741], ["N", 0.1667, 0.3333, 0.1741], ["N", 0.3333, 0.6667, 0.1741], ["N", 0.3333, 0.1667, 0.1741], ["N", 0.5, 0.5, 0.1741], ["N", 0.6667, 0.8333, 0.1741], ["N", 0.5, 0.0, 0.1741], ["N", 0.6667, 0.3333, 0.1741], ["N", 0.8333, 0.6667, 0.1741], ["N", 0.8333, 0.1667, 0.1741], ["Ga", 0.0, 0.5, 0.2145], ["Ga", 0.1667, 0.8333, 0.2145], ["Ga", 0.0, 0.0, 0.2145], ["Ga", 0.1667, 0.3333, 0.2145], ["Ga", 0.3333, 0.6667, 0.2145], ["Ga", 0.3333, 0.1667, 0.2145], ["Ga", 0.5, 0.5, 0.2145], ["Ga", 0.6667, 0.8333, 0.2145], ["Ga", 0.5, 0.0, 0.2145], ["Ga", 0.6667, 0.3333, 0.2145], ["Ga", 0.8333, 0.6667, 0.2145], ["Ga", 0.8333, 0.1667, 0.2145], ["N", 0.1667, 0.6667, 0.2277], ["N", 0.3333, 1.0, 0.2277], ["N", 0.1667, 0.1667, 0.2277], ["N", 0.3333, 0.5, 0.2277], ["N", 0.5, 0.8333, 0.2277], ["N", 0.5, 0.3333, 0.2277], ["N", 0.6667, 0.6667, 0.2277], ["N", 0.8333, 1.0, 0.2277], ["N", 0.6667, 0.1667, 0.2277], ["N", 0.8333, 0.5, 0.2277], ["N", 0.0, 0.8333, 0.2277], ["N", 1.0, 0.3333, 0.2277], ["H", 0.3333, 1.0, 0.2488], ["H", 0.1667, 0.1667, 0.2488], ["H", 0.3333, 0.5, 0.2488], ["H", 0.5, 0.8333, 0.2488], ["H", 0.6667, 0.6667, 0.2488], ["H", 0.6667, 0.1667, 0.2488], ["H", 0.8333, 0.5, 0.2488], ["H", 0.0, 0.8333, 0.2488], ["H", 1.0, 0.3333, 0.2488], ["O", 0.7122, 0.845, 0.6176], ["O", 0.3168, 0.1084, 0.7124], ["O", 0.2661, 0.4625, 0.762], ["P", 0.5064, 0.0269, 0.6462], ["O", 0.993, 0.3173, 0.9214], ["O", 0.508, 0.3755, 0.7909], ["O", 0.8927, 0.3945, 0.795], ["P", 0.9652, 0.1748, 0.8233], ["O", 0.7339, 0.1557, 0.7159], ["P", 0.8468, 0.9, 0.6346], ["O", 0.7907, 0.4784, 0.6577], ["O", 0.4941, 0.0208, 0.9646], ["P", 0.3519, 0.9895, 0.953], ["P", 0.0569, 0.807, 0.8606], ["O", 0.6231, 0.794, 0.9632], ["O", 0.9988, 0.281, 0.72], ["O", 0.7394, 0.5042, 0.8115], ["P", 0.9971, 0.9593, 0.9326], ["O", 0.9719, 0.6722, 0.8454], ["Y", 0.0902, 0.6869, 0.9289], ["O", 0.2624, 0.3613, 0.6579], ["O", 0.0659, 0.6166, 0.7455], ["O", 0.2982, 0.2144, 0.6187], ["P", 0.5714, 0.2993, 0.8531], ["O", 0.2415, 0.873, 0.7314], ["P", 0.5927, 0.4868, 0.8121], ["O", 0.0655, 0.0861, 0.9139], ["O", 0.8622, 0.2167, 0.9646], ["O", 0.8557, 0.2504, 0.6634], ["O", 0.4901, 0.6598, 0.9213], ["O", 0.4884, 0.6743, 0.8599], ["Y", 0.6634, 0.2989, 0.7843], ["O", 0.4924, 0.188, 0.751], ["P", 0.2271, 0.7233, 0.7347], ["O", 0.4417, 0.8762, 0.8617], ["O", 0.6882, 0.3722, 0.9597], ["O", 0.1797, 0.9225, 0.8451], ["O", 0.1171, 0.9027, 0.6894], ["O", 0.6434, 0.0122, 0.6499], ["O", 0.1853, 0.6274, 0.6531], ["O", 0.8797, 0.0479, 0.6485], ["O", 0.3185, 0.1037, 0.9625], ["O", 0.9579, 0.9942, 0.9608], ["O", 0.1277, 0.3207, 0.9635], ["O", 0.1226, 0.7891, 0.8873], ["Y", 0.5095, 0.5346, 0.8892], ["Y", 0.4771, 0.6892, 0.7803], ["P", 0.1882, 0.5239, 0.8805], ["O", 0.9738, 0.9453, 0.6159], ["O", 0.5332, 0.4211, 0.8432], ["O", 0.8157, 0.9761, 0.879], ["Y", 0.892, 0.4477, 0.8388], ["O", 0.4321, 0.4743, 0.6172], ["P", 0.292, 0.3478, 0.6281], ["O", 0.0608, 0.2743, 0.8012], ["O", 0.6266, 0.4887, 0.9218], ["O", 0.7132, 0.3782, 0.8668], ["O", 0.2925, 0.45, 0.7103], ["O", 0.4538, 0.213, 0.8731], ["O", 0.0434, 0.1324, 0.8426], ["O", 0.5029, 0.5782, 0.742], ["P", 0.183, 0.9627, 0.7171], ["P", 0.7412, 0.5063, 0.9413], ["O", 0.165, 0.3441, 0.6128], ["O", 0.9657, 0.875, 0.8698], ["Y", 0.9987, 0.2003, 0.884], ["O", 0.3494, 0.9706, 0.9222], ["O", 0.8665, 0.1305, 0.7571], ["O", 0.8126, 0.6225, 0.6156], ["O", 0.493, 0.0491, 0.6158], ["P", 0.8014, 0.1303, 0.6438], ["O", 0.1872, 0.8065, 0.6189], ["Y", 0.029, 0.3777, 0.7678], ["O", 0.8722, 0.5379, 0.9248], ["Y", 0.9006, 0.8475, 0.7034], ["O", 0.6773, 0.8829, 0.7694], ["O", 0.8522, 0.8507, 0.9176], ["O", 0.8364, 0.8142, 0.6593], ["O", 0.5254, 0.1393, 0.6654], ["O", 0.4807, 0.5278, 0.964], ["O", 0.0267, 0.4798, 0.9624], ["P", 0.4897, 0.6632, 0.9522], ["O", 0.4151, 0.7527, 0.817], ["O", 0.253, 0.4294, 0.8826], ["O", 0.5384, 0.3324, 0.7077], ["O", 0.2091, 0.6109, 0.9059], ["O", 0.812, 0.4224, 0.7426], ["P", 0.4357, 0.2412, 0.7293], ["O", 0.849, 0.0389, 0.8049], ["P", 0.9219, 0.5476, 0.7268], ["Y", 0.1412, 0.4572, 0.6839], ["O", 0.9528, 0.491, 0.7005], ["O", 0.069, 0.876, 0.9361], ["O", 0.3513, 0.3089, 0.7414], ["O", 0.2465, 0.6274, 0.8543], ["O", 0.3609, 0.7217, 0.615], ["O", 0.3593, 0.6688, 0.9629], ["O", 0.0354, 0.4324, 0.8716], ["O", 0.238, 0.842, 0.9654], ["P", 0.751, 0.029, 0.7805], ["O", 0.8106, 0.1699, 0.6139], ["O", 0.2385, 0.6674, 0.7075], ["O", 0.7919, 0.6335, 0.9618], ["O", 0.6785, 0.3578, 0.6145], ["O", 0.5813, 0.6158, 0.8089], ["O", 0.5764, 0.2219, 0.8277], ["P", 0.0019, 0.331, 0.9521], ["O", 0.3814, 0.8784, 0.6542], ["O", 0.8828, 0.658, 0.7213], ["O", 0.8822, 0.225, 0.8401], ["O", 0.3215, 0.7376, 0.7577], ["O", 0.6636, 0.0938, 0.7859], ["O", 0.7184, 0.7043, 0.8781], ["P", 0.827, 0.849, 0.8852], ["Y", 0.7132, 0.3132, 0.69], ["P", 0.8596, 0.143, 0.7233], ["O", 0.9423, 0.4895, 0.6164], ["P", 0.4099, 0.7396, 0.8482], ["O", 0.0751, 0.9674, 0.7352], ["Y", 0.3425, 0.9837, 0.8772], ["P", 0.8077, 0.4884, 0.627], ["O", 0.855, 0.0162, 0.7106], ["P", 0.3564, 0.4576, 0.7382], ["P", 0.2686, 0.7493, 0.6348]]}, "structure_after_r2scan": {"lattice_angstrom": [[9.567, 5.524, 0.0], [-9.567, 5.524, 0.0], [0.0, 0.0, 48.43]], "sites_fractional": [["Ga", 0.9934, 0.4982, 0.5791], ["Ga", 0.1676, 0.8295, 0.5812], ["Ga", 0.0005, 0.9969, 0.5783], ["Ga", 0.1636, 0.3349, 0.5764], ["Ga", 0.3359, 0.6695, 0.5783], ["Ga", 0.3296, 0.1729, 0.5822], ["Ga", 0.4942, 0.4979, 0.5805], ["Ga", 0.6727, 0.8347, 0.5801], ["Ga", 0.4993, 0.004, 0.5789], ["Ga", 0.6656, 0.3342, 0.5777], ["Ga", 0.8313, 0.6614, 0.5786], ["Ga", 0.8314, 0.1667, 0.5761], ["N", 0.1652, 0.6641, 0.5665], ["N", 0.3294, 0.0029, 0.568], ["N", 0.1635, 0.1648, 0.5657], ["N", 0.3336, 0.504, 0.565], ["N", 0.507, 0.8393, 0.5668], ["N", 0.4964, 0.3327, 0.5667], ["N", 0.6635, 0.6642, 0.5672], ["N", 0.8352, 1.0, 0.5656], ["N", 0.6644, 0.167, 0.5651], ["N", 0.8313, 0.4988, 0.5638], ["N", 0.0014, 0.8289, 0.5666], ["N", 0.997, 0.3349, 0.5653], ["Ga", 0.1661, 0.6662, 0.526], ["Ga", 0.332, 0.0009, 0.5267], ["Ga", 0.1668, 0.1659, 0.5256], ["Ga", 0.3342, 0.5012, 0.5253], ["Ga", 0.5018, 0.8347, 0.526], ["Ga", 0.4989, 0.3331, 0.5262], ["Ga", 0.6658, 0.6657, 0.5263], ["Ga", 0.8336, 0.9994, 0.5254], ["Ga", 0.6659, 0.1669, 0.5251], ["Ga", 0.8333, 0.5, 0.5248], ["Ga", 0.0006, 0.8321, 0.5261], ["Ga", 0.9999, 0.3345, 0.5252], ["N", 0.0, 0.5, 0.5125], ["N", 0.1667, 0.8333, 0.5125], ["N", 0.0, 0.0, 0.5125], ["N", 0.1667, 0.3333, 0.5125], ["N", 0.3333, 0.6667, 0.5125], ["N", 0.3333, 0.1667, 0.5125], ["N", 0.5, 0.5, 0.5125], ["N", 0.6667, 0.8333, 0.5125], ["N", 0.5, 0.0, 0.5125], ["N", 0.6667, 0.3333, 0.5125], ["N", 0.8333, 0.6667, 0.5125], ["N", 0.8333, 0.1667, 0.5125], ["Ga", 0.0, 0.5, 0.4721], ["Ga", 0.1667, 0.8333, 0.4721], ["Ga", 0.0, 0.0, 0.4721], ["Ga", 0.1667, 0.3333, 0.4721], ["Ga", 0.3333, 0.6667, 0.4721], ["Ga", 0.3333, 0.1667, 0.4721], ["Ga", 0.5, 0.5, 0.4721], ["Ga", 0.6667, 0.8333, 0.4721], ["Ga", 0.5, 0.0, 0.4721], ["Ga", 0.6667, 0.3333, 0.4721], ["Ga", 0.8333, 0.6667, 0.4721], ["Ga", 0.8333, 0.1667, 0.4721], ["N", 0.1667, 0.6667, 0.4589], ["N", 0.3333, 1.0, 0.4589], ["N", 0.1667, 0.1667, 0.4589], ["N", 0.3333, 0.5, 0.4589], ["N", 0.5, 0.8333, 0.4589], ["N", 0.5, 0.3333, 0.4589], ["N", 0.6667, 0.6667, 0.4589], ["N", 0.8333, 1.0, 0.4589], ["N", 0.6667, 0.1667, 0.4589], ["N", 0.8333, 0.5, 0.4589], ["N", 0.0, 0.8333, 0.4589], ["N", 1.0, 0.3333, 0.4589], ["Ga", 0.1667, 0.6667, 0.4185], ["Ga", 0.3333, 1.0, 0.4185], ["Ga", 0.1667, 0.1667, 0.4185], ["Ga", 0.3333, 0.5, 0.4185], ["Ga", 0.5, 0.8333, 0.4185], ["Ga", 0.5, 0.3333, 0.4185], ["Ga", 0.6667, 0.6667, 0.4185], ["Ga", 0.8333, 1.0, 0.4185], ["Ga", 0.6667, 0.1667, 0.4185], ["Ga", 0.8333, 0.5, 0.4185], ["Ga", 0.0, 0.8333, 0.4185], ["Ga", 1.0, 0.3333, 0.4185], ["N", 0.0, 0.5, 0.4052], ["N", 0.1667, 0.8333, 0.4052], ["N", 0.0, 0.0, 0.4052], ["N", 0.1667, 0.3333, 0.4052], ["N", 0.3333, 0.6667, 0.4052], ["N", 0.3333, 0.1667, 0.4052], ["N", 0.5, 0.5, 0.4052], ["N", 0.6667, 0.8333, 0.4052], ["N", 0.5, 0.0, 0.4052], ["N", 0.6667, 0.3333, 0.4052], ["N", 0.8333, 0.6667, 0.4052], ["N", 0.8333, 0.1667, 0.4052], ["Ga", 0.0, 0.5, 0.3648], ["Ga", 0.1667, 0.8333, 0.3648], ["Ga", 0.0, 0.0, 0.3648], ["Ga", 0.1667, 0.3333, 0.3648], ["Ga", 0.3333, 0.6667, 0.3648], ["Ga", 0.3333, 0.1667, 0.3648], ["Ga", 0.5, 0.5, 0.3648], ["Ga", 0.6667, 0.8333, 0.3648], ["Ga", 0.5, 0.0, 0.3648], ["Ga", 0.6667, 0.3333, 0.3648], ["Ga", 0.8333, 0.6667, 0.3648], ["Ga", 0.8333, 0.1667, 0.3648], ["N", 0.1667, 0.6667, 0.3516], ["N", 0.3333, 1.0, 0.3516], ["N", 0.1667, 0.1667, 0.3516], ["N", 0.3333, 0.5, 0.3516], ["N", 0.5, 0.8333, 0.3516], ["N", 0.5, 0.3333, 0.3516], ["N", 0.6667, 0.6667, 0.3516], ["N", 0.8333, 1.0, 0.3516], ["N", 0.6667, 0.1667, 0.3516], ["N", 0.8333, 0.5, 0.3516], ["N", 0.0, 0.8333, 0.3516], ["N", 1.0, 0.3333, 0.3516], ["H", 0.3333, 1.0, 0.3306], ["H", 0.1667, 0.1667, 0.3306], ["H", 0.3333, 0.5, 0.3306], ["H", 0.5, 0.8333, 0.3306], ["H", 0.6667, 0.6667, 0.3306], ["H", 0.6667, 0.1667, 0.3306], ["H", 0.8333, 0.5, 0.3306], ["H", 0.0, 0.8333, 0.3306], ["H", 1.0, 0.3333, 0.3306], ["Ga", 0.0024, 0.4959, 0.001], ["Ga", 0.1734, 0.8352, 0.0016], ["Ga", 0.9971, 0.9986, 0.9982], ["Ga", 0.1662, 0.333, 0.0012], ["Ga", 0.3347, 0.6668, 0.0003], ["Ga", 0.3337, 0.1618, 0.9997], ["Ga", 0.4993, 0.502, 0.0007], ["Ga", 0.664, 0.8302, 1.0], ["Ga", 0.5031, 0.0019, 0.0023], ["Ga", 0.671, 0.3376, 0.9971], ["Ga", 0.8287, 0.6619, 0.9991], ["Ga", 0.8358, 0.1696, 0.0013], ["N", 0.1673, 0.6652, 0.0132], ["N", 0.3354, 0.0007, 0.0154], ["N", 0.1666, 0.1634, 0.012], ["N", 0.3313, 0.4987, 0.0142], ["N", 0.5002, 0.8343, 0.0141], ["N", 0.5006, 0.3329, 0.0114], ["N", 0.6678, 0.6667, 0.0141], ["N", 0.8312, 0.9985, 0.0126], ["N", 0.6692, 0.1721, 0.0129], ["N", 0.8368, 0.5, 0.0128], ["N", 0.0005, 0.8318, 0.0111], ["N", 0.0017, 0.3329, 0.0155], ["Ga", 0.1669, 0.666, 0.0536], ["Ga", 0.3337, 0.0004, 0.0546], ["Ga", 0.1666, 0.166, 0.0529], ["Ga", 0.3329, 0.4998, 0.0538], ["Ga", 0.5001, 0.8333, 0.0538], ["Ga", 0.5005, 0.3332, 0.0526], ["Ga", 0.6669, 0.6669, 0.0537], ["Ga", 0.8327, 0.9996, 0.0531], ["Ga", 0.6674, 0.1685, 0.0533], ["Ga", 0.8335, 0.4998, 0.0531], ["Ga", 0.9995, 0.833, 0.0527], ["Ga", 0.0004, 0.3336, 0.0546], ["N", 0.0, 0.5, 0.0668], ["N", 0.1667, 0.8333, 0.0668], ["N", 0.0, 0.0, 0.0668], ["N", 0.1667, 0.3333, 0.0668], ["N", 0.3333, 0.6667, 0.0668], ["N", 0.3333, 0.1667, 0.0668], ["N", 0.5, 0.5, 0.0668], ["N", 0.6667, 0.8333, 0.0668], ["N", 0.5, 0.0, 0.0668], ["N", 0.6667, 0.3333, 0.0668], ["N", 0.8333, 0.6667, 0.0668], ["N", 0.8333, 0.1667, 0.0668], ["Ga", 0.0, 0.5, 0.1073], ["Ga", 0.1667, 0.8333, 0.1073], ["Ga", 0.0, 0.0, 0.1073], ["Ga", 0.1667, 0.3333, 0.1073], ["Ga", 0.3333, 0.6667, 0.1073], ["Ga", 0.3333, 0.1667, 0.1073], ["Ga", 0.5, 0.5, 0.1073], ["Ga", 0.6667, 0.8333, 0.1073], ["Ga", 0.5, 0.0, 0.1073], ["Ga", 0.6667, 0.3333, 0.1073], ["Ga", 0.8333, 0.6667, 0.1073], ["Ga", 0.8333, 0.1667, 0.1073], ["N", 0.1667, 0.6667, 0.1205], ["N", 0.3333, 1.0, 0.1205], ["N", 0.1667, 0.1667, 0.1205], ["N", 0.3333, 0.5, 0.1205], ["N", 0.5, 0.8333, 0.1205], ["N", 0.5, 0.3333, 0.1205], ["N", 0.6667, 0.6667, 0.1205], ["N", 0.8333, 1.0, 0.1205], ["N", 0.6667, 0.1667, 0.1205], ["N", 0.8333, 0.5, 0.1205], ["N", 0.0, 0.8333, 0.1205], ["N", 1.0, 0.3333, 0.1205], ["Ga", 0.1667, 0.6667, 0.1609], ["Ga", 0.3333, 1.0, 0.1609], ["Ga", 0.1667, 0.1667, 0.1609], ["Ga", 0.3333, 0.5, 0.1609], ["Ga", 0.5, 0.8333, 0.1609], ["Ga", 0.5, 0.3333, 0.1609], ["Ga", 0.6667, 0.6667, 0.1609], ["Ga", 0.8333, 1.0, 0.1609], ["Ga", 0.6667, 0.1667, 0.1609], ["Ga", 0.8333, 0.5, 0.1609], ["Ga", 0.0, 0.8333, 0.1609], ["Ga", 1.0, 0.3333, 0.1609], ["N", 0.0, 0.5, 0.1741], ["N", 0.1667, 0.8333, 0.1741], ["N", 0.0, 0.0, 0.1741], ["N", 0.1667, 0.3333, 0.1741], ["N", 0.3333, 0.6667, 0.1741], ["N", 0.3333, 0.1667, 0.1741], ["N", 0.5, 0.5, 0.1741], ["N", 0.6667, 0.8333, 0.1741], ["N", 0.5, 0.0, 0.1741], ["N", 0.6667, 0.3333, 0.1741], ["N", 0.8333, 0.6667, 0.1741], ["N", 0.8333, 0.1667, 0.1741], ["Ga", 0.0, 0.5, 0.2145], ["Ga", 0.1667, 0.8333, 0.2145], ["Ga", 0.0, 0.0, 0.2145], ["Ga", 0.1667, 0.3333, 0.2145], ["Ga", 0.3333, 0.6667, 0.2145], ["Ga", 0.3333, 0.1667, 0.2145], ["Ga", 0.5, 0.5, 0.2145], ["Ga", 0.6667, 0.8333, 0.2145], ["Ga", 0.5, 0.0, 0.2145], ["Ga", 0.6667, 0.3333, 0.2145], ["Ga", 0.8333, 0.6667, 0.2145], ["Ga", 0.8333, 0.1667, 0.2145], ["N", 0.1667, 0.6667, 0.2277], ["N", 0.3333, 1.0, 0.2277], ["N", 0.1667, 0.1667, 0.2277], ["N", 0.3333, 0.5, 0.2277], ["N", 0.5, 0.8333, 0.2277], ["N", 0.5, 0.3333, 0.2277], ["N", 0.6667, 0.6667, 0.2277], ["N", 0.8333, 1.0, 0.2277], ["N", 0.6667, 0.1667, 0.2277], ["N", 0.8333, 0.5, 0.2277], ["N", 0.0, 0.8333, 0.2277], ["N", 1.0, 0.3333, 0.2277], ["H", 0.3333, 1.0, 0.2488], ["H", 0.1667, 0.1667, 0.2488], ["H", 0.3333, 0.5, 0.2488], ["H", 0.5, 0.8333, 0.2488], ["H", 0.6667, 0.6667, 0.2488], ["H", 0.6667, 0.1667, 0.2488], ["H", 0.8333, 0.5, 0.2488], ["H", 0.0, 0.8333, 0.2488], ["H", 1.0, 0.3333, 0.2488], ["O", 0.724, 0.8427, 0.6178], ["O", 0.3429, 0.1146, 0.7124], ["O", 0.2936, 0.4689, 0.7629], ["P", 0.5157, 0.0302, 0.6463], ["O", 0.9964, 0.318, 0.9217], ["O", 0.535, 0.3913, 0.7898], ["O", 0.9184, 0.4039, 0.7942], ["P", 0.9852, 0.1806, 0.8233], ["O", 0.7585, 0.1625, 0.7164], ["P", 0.8593, 0.9019, 0.6347], ["O", 0.8043, 0.4821, 0.658], ["O", 0.4953, 0.0219, 0.9646], ["P", 0.3542, 0.9927, 0.9526], ["P", 0.0667, 0.8157, 0.861], ["O", 0.6226, 0.7938, 0.963], ["O", 0.0238, 0.2889, 0.7199], ["O", 0.7637, 0.5133, 0.8113], ["P", 0.9964, 0.9598, 0.9329], ["O", 0.9856, 0.6814, 0.8457], ["Y", 0.096, 0.6908, 0.9283], ["O", 0.277, 0.3637, 0.6584], ["O", 0.091, 0.6207, 0.7449], ["O", 0.3075, 0.2167, 0.619], ["P", 0.5913, 0.307, 0.852], ["O", 0.2629, 0.8793, 0.7319], ["P", 0.6183, 0.499, 0.8116], ["O", 0.0669, 0.0884, 0.9148], ["O", 0.8642, 0.2186, 0.9648], ["O", 0.8602, 0.2479, 0.6632], ["O", 0.491, 0.6583, 0.921], ["O", 0.4853, 0.6696, 0.8595], ["Y", 0.6878, 0.3096, 0.7835], ["O", 0.5208, 0.1996, 0.7503], ["P", 0.2523, 0.7313, 0.7343], ["O", 0.4379, 0.8708, 0.8591], ["O", 0.6896, 0.3732, 0.9597], ["O", 0.1879, 0.9353, 0.846], ["O", 0.1431, 0.91, 0.6892], ["O", 0.6494, 0.0095, 0.649], ["O", 0.1942, 0.6318, 0.6535], ["O", 0.8853, 0.0457, 0.6493], ["O", 0.321, 0.1061, 0.9626], ["O", 0.9554, 0.9925, 0.9613], ["O", 0.1293, 0.3214, 0.9639], ["O", 0.1342, 0.7978, 0.8875], ["Y", 0.5145, 0.5357, 0.8887], ["Y", 0.5023, 0.6958, 0.78], ["P", 0.1908, 0.5231, 0.881], ["O", 0.9868, 0.9542, 0.6159], ["O", 0.5552, 0.43, 0.8424], ["O", 0.8207, 0.9804, 0.8788], ["Y", 0.9126, 0.4575, 0.838], ["O", 0.4406, 0.477, 0.6173], ["P", 0.3018, 0.3499, 0.6284], ["O", 0.0847, 0.2799, 0.8016], ["O", 0.6294, 0.4893, 0.9216], ["O", 0.7321, 0.3835, 0.8661], ["O", 0.3178, 0.4601, 0.7111], ["O", 0.4719, 0.22, 0.8718], ["O", 0.0578, 0.1358, 0.8435], ["O", 0.5293, 0.5828, 0.7427], ["P", 0.2076, 0.9704, 0.7169], ["P", 0.7432, 0.508, 0.9413], ["O", 0.1733, 0.346, 0.6137], ["O", 0.9707, 0.8767, 0.8711], ["Y", 0.0046, 0.2026, 0.884], ["O", 0.3529, 0.9776, 0.9219], ["O", 0.8917, 0.1388, 0.7571], ["O", 0.8223, 0.6252, 0.616], ["O", 0.5006, 0.0541, 0.6159], ["P", 0.808, 0.1282, 0.6438], ["O", 0.1941, 0.8099, 0.6192], ["Y", 0.0568, 0.3851, 0.7681], ["O", 0.877, 0.5428, 0.9257], ["Y", 0.9264, 0.8552, 0.703], ["O", 0.699, 0.8922, 0.7694], ["O", 0.8517, 0.8536, 0.9179], ["O", 0.8563, 0.8179, 0.6591], ["O", 0.5402, 0.1427, 0.6659], ["O", 0.4812, 0.528, 0.964], ["O", 0.0293, 0.481, 0.9625], ["P", 0.4901, 0.6626, 0.9519], ["O", 0.4096, 0.7361, 0.8154], ["O", 0.2556, 0.4288, 0.8832], ["O", 0.5603, 0.3428, 0.7072], ["O", 0.216, 0.614, 0.9059], ["O", 0.8347, 0.431, 0.7417], ["P", 0.4597, 0.2493, 0.7289], ["O", 0.8707, 0.0458, 0.8048], ["P", 0.9475, 0.5551, 0.7261], ["Y", 0.1669, 0.4668, 0.6849], ["O", 0.9767, 0.4969, 0.6999], ["O", 0.0674, 0.8756, 0.9367], ["O", 0.3733, 0.3137, 0.7413], ["O", 0.2435, 0.6209, 0.8538], ["O", 0.3674, 0.725, 0.6151], ["O", 0.3595, 0.6681, 0.9626], ["O", 0.0369, 0.4319, 0.8732], ["O", 0.24, 0.8447, 0.9651], ["P", 0.7745, 0.0386, 0.7803], ["O", 0.822, 0.1681, 0.6139], ["O", 0.2644, 0.6783, 0.7068], ["O", 0.7875, 0.6327, 0.9622], ["O", 0.6874, 0.3605, 0.615], ["O", 0.6106, 0.6304, 0.8093], ["O", 0.5963, 0.2302, 0.8266], ["P", 0.0043, 0.3321, 0.9523], ["O", 0.3894, 0.8824, 0.6543], ["O", 0.913, 0.6688, 0.721], ["O", 0.9015, 0.2326, 0.8394], ["O", 0.3464, 0.7433, 0.7571], ["O", 0.6892, 0.1052, 0.7859], ["O", 0.7207, 0.7089, 0.8781], ["P", 0.8308, 0.8528, 0.8852], ["Y", 0.7336, 0.3188, 0.6909], ["P", 0.885, 0.1506, 0.7233], ["O", 0.9514, 0.4914, 0.6164], ["P", 0.4059, 0.7315, 0.8467], ["O", 0.1, 0.9775, 0.7346], ["Y", 0.3553, 0.9905, 0.8763], ["P", 0.8177, 0.491, 0.6273], ["O", 0.8811, 0.0236, 0.7109], ["P", 0.382, 0.464, 0.7388], ["P", 0.2759, 0.7531, 0.6351]]}, "definitions": "The barrier for holes is the channel's valence edge less the insulator's, and that for electrons is the insulator's conduction edge less the channel's. By our own rule, the glass's valence edge passes over one filled level for every 20 anions, which in oxides usually puts it 0.2 to 0.7 eV under the highest, and with nitrogen can put it further. Its conduction edge passes over up to as many empty levels that are spread over fewer than ten atoms.", "run_times": ["r²SCAN and HSE06 on the channel's crystal (4 atoms): 11 s on 16 vCPUs (Intel Xeon).", "melt, quench and vibrations of the glass with PET-MAD, 6 runs (109 atoms): 1,951 to 2,861 s each on 4 vCPUs (AMD EPYC).", "r²SCAN relaxation of the glass in the DFT code, 6 runs (109 atoms): 300 to 1,127 s each on 16 vCPUs (AMD EPYC, Intel Xeon).", "levels of the glass in the DFT code, once with HSE06 and twice with dielectric-dependent PBE0, 6 runs (109 atoms): 216 to 643 s each on 16 vCPUs (AMD EPYC, Intel Xeon).", "melt and quench of the insulator on the channel with PET-MAD, 10 runs (292 atoms): 1,308 to 1,960 s each on 16 vCPUs (AMD EPYC).", "r²SCAN relaxation of the stack in the DFT code, 10 runs (382 atoms): 491 to 900 s each on 16 vCPUs (AMD EPYC, Intel Xeon)."]}